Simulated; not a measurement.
{"formula": "Fe6Pd12Au", "space_group": "R-3", "property": "Bader charges", "method": {"name": "r²SCAN, with Bader's analysis of the density", "program": "our DFT code", "known_error": "In our tests on over 100 crystals, our DFT code's and VASP's mean charges of an element differed by 0.01 e in the median, and by about 0.3 e at most, in perchlorates, where our DFT code's match a calculation with all the electrons."}, "notes": ["Sites are numbered by element in the order of the structure's list, and are given only where an element's atoms differ by 0.05 e or more.", "A Bader charge is not an oxidation state: in a salt it's usually smaller, and in an alloy it also counts how the atoms share the space.", "Our own script averages the atoms' charges, and gives any maximum of the density on a bond between two like atoms of a non-metal or metalloid to those atoms.", "Electrons between the atoms, as in an electride, count as an atom's unless the density has a maximum there.", "The values leave out spin–orbit coupling.", "The remaining notes are on the crystal's structure and ground state.", "r²SCAN puts the magnetic metals Cr, Fe and Co too low in energy beside many of their compounds, so one that has been made can seem unstable, most of all where that element is among its competing phases.", "r²SCAN can give a metal moments that are too large, or that the real one lacks, and can choose the wrong order."], "structure": {"cell": {"a": 11.917, "c": 6.674}, "sites": [["Fe", "18f", 0.0282, 0.2759, 0.3376], ["Pd", "18f", 0.0067, 0.1412, 0.6604], ["Pd", "18f", 0.0638, 0.5587, 0.6721], ["Au", "3a", 0, 0, 0]], "relaxed_in": "r²SCAN", "starting_structure": "a calculated one from the Alexandria database"}, "values": {"mean_charges_e": {"Fe": 0.68, "Pd": -0.32, "Au": -0.22}, "charges_of_unlike_sites_e": {"Pd1": -0.3, "Pd2": -0.35}, "mean_basin_volumes_Å3": {"Fe": 11.1, "Pd": 15.8, "Au": 17.2}}, "ground_state": {"method": "r²SCAN", "program": "our DFT code", "energy_above_hull_meV_per_atom": 40, "magnetic_order": "ferromagnetic"}, "run_times": {"this_property": ["Our DFT code, r²SCAN single point with Bader charges (19 atoms, 392 k-points, spin-polarised): 1.9 min on 16 vCPUs (Intel Xeon)."]}}